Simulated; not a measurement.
{"formula": "La2Os2Cl", "space_group": "P6_3/mmc", "property": "Mössbauer parameters", "of": {"nucleus": "189Os"}, "method": {"name": "r²SCAN+rVV10", "program": "dft", "known_error": "These runs use's own PAW data, which differ from the ground state's."}, "notes": ["The parameters are for atoms at rest. Velocities are for the γ ray of 36.2 keV. The coupling is eQVzz, for the ground level's tabulated quadrupole moment Q of +860 mb (Stone, IAEA, INDC(NDS)-0833, 2021).", "The isomer shift is against a source of ¹⁸⁹Ir, from the density at the nucleus by a straight line that is fitted to the measured shifts of 5 sites. So few sites, none of them in an alloy, make the known error itself unsure, and three of them are complex ions, which we calculated in salts of our own choice. We haven't compared this nucleus's calculated couplings with measured ones.", "Spin–orbit coupling is left out, which can move the gradients at and beside Os. In our tests it moved some heavy elements' by next to nothing, and Bi's in Bi₂Se₃ by over half."], "structure": {"cell": {"a": 4.226, "c": 16.741}, "sites": [["La", "4e", 0, 0, 0.1196], ["Os", "4f", "1/3", "2/3", 0.513], ["Cl", "2c", "1/3", "2/3", 0.25]], "relaxed_in": "r²SCAN+rVV10", "starting_structure": "a calculated one, made by putting other elements into a structure from the Materials Project or the Crystallography Open Database and relaxing it with the learned potential PET-OMat"}, "values": {"sites": {"Os": {"isomer_shift_mm_per_s": -2.42, "quadrupole_coupling_mm_per_s": 6.34, "Vzz_1e21_V_per_m2": 8.91, "asymmetry": 0, "Vzz_axis": "along c"}}}, "ground_state": {"method": "r²SCAN+rVV10", "program": "dft", "energy_above_hull_meV_per_atom": 0, "magnetic_order": "none"}, "notes_on_the_results": {"notes": ["By Löwdin's projections in the DFT code, Os's d orbitals hold 6.93 electrons, and dxy + dx²−y² − (dxz + dyz)/2 − dz² is −0.17, with z along the axis of Vzz. These counts move charge from anions to cations, so they compare only between sites with like neighbours, and to about 0.03 electron. A positive imbalance makes Vzz more positive, but uneven p orbitals, which aren't counted, often outweigh it."]}, "run_times": {"this_property": ["r²SCAN+rVV10 single point with electric field gradients (10 atoms, 1,805 k-points): 2.4 min on 4 vCPUs (Intel Xeon).", "r²SCAN+rVV10 single point with electric field gradients on a coarser k-mesh as a check (10 atoms, 900 k-points): 96 s on 4 vCPUs (Intel Xeon).", "r²SCAN+rVV10 single point (10 atoms, 432 k-points): 15 s on 4 vCPUs (AMD EPYC).", "Together these used 17 vCPU-minutes."]}}